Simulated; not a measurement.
{"formula": "RbZn2(BO3)Cl2", "space_group": "R32", "property": "Seebeck coefficient against doping and temperature", "of": {"carriers": "holes"}, "method": {"name": "Boltzmann equation at a constant relaxation time, on r²SCAN's bands with spin–orbit coupling", "program": "The DFT code and BoltzTraP2 26.3.1", "known_error": "In our only tests with gaps over 1 eV in r²SCAN, on three oxides and TiCoSb, whose gaps reach 2.2 eV, it fell short of all 14 measured coefficients, typically by a third. Our checks add no k-points between the lines that a note describes, so a value can occasionally be off by several times what they show, above all where many bands cross near an edge, as in a supercell."}, "notes": ["Each mass is that of one parabolic band with as many holes and the same conductivity or Seebeck coefficient.", "While one sign of carrier conducts, the coefficient depends on how the relaxation time changes with energy, and not on its length. The second set of values has scattering in proportion to the density of states, which in doped crystals missed measurements by more, nearly always falling short, and sometimes had the wrong sign.", "The highest power factor is sought among the dopings of 10¹⁷ to 10²¹ per cm³ that give the coefficient the carriers' own sign, and leave the Fermi level within 0.5 eV of the gap.", "Doping only moves the Fermi level in the static crystal's bands, which is crude at 10²¹ per cm³. Phonon drag and polarons are left out, and whether the crystal can be so doped or so heated isn't calculated.", "The remaining notes are on the crystal's structure and ground state.", "The gap in r²SCAN is typically 20 to 30% too narrow, by our tests."], "caution": "Some of these results are doubtful; see the notes after them.", "structure": {"cell": {"a": 4.972, "c": 27.379}, "sites": [["Rb", "3a", 0, 0, 0], ["Zn", "6c", 0, 0, 0.1926], ["B", "3b", 0, 0, 0.5], ["O", "9e", 0.7236, 0, 0.5], ["Cl", "6c", 0, 0, 0.275]], "relaxed_in": "r²SCAN", "starting_structure": "a calculated one from the Open Quantum Materials Database"}, "values": {"net_doping_per_cm3": [1e+18, 1e+19, 1e+20, 1e+21], "seebeck_coefficient_microvolt_per_K": {"300 K": [672, 474, 276, 91], "600 K": [732, 534, 336, 140], "900 K": [759, 561, 362, 162]}, "seebeck_coefficient_with_scattering_by_density_of_states_microvolt_per_K": {"300 K": [657, 458, 260, 68], "600 K": [716, 518, 320, 128], "900 K": [750, 552, 353, 157]}, "seebeck_coefficient_by_axis_microvolt_per_K": {"a": {"300 K": [672, 474, 276, 91], "600 K": [732, 534, 336, 139], "900 K": [759, 561, 362, 161]}, "c": {"300 K": [811, 612, 412, 192], "600 K": [827, 628, 428, 210], "900 K": [940, 742, 544, 354]}}, "conductivity_over_relaxation_time_1e18_per_ohm_m_s": {"300 K": [0.013, 0.13, 1.3, 11], "600 K": [0.011, 0.11, 1.1, 9.8], "900 K": [0.0093, 0.093, 0.92, 8.3]}, "conductivity_over_relaxation_time_by_axis_1e18_per_ohm_m_s": {"a": {"300 K": [0.019, 0.19, 1.9, 17], "600 K": [0.016, 0.16, 1.6, 15], "900 K": [0.014, 0.14, 1.4, 12]}, "c": {"300 K": [1.7e-05, 0.00017, 0.0018, 0.038], "600 K": [3.7e-05, 0.00037, 0.0038, 0.047], "900 K": [5.6e-05, 0.00056, 0.0057, 0.066]}}, "fermi_level_below_the_valence_band_top_eV": {"300 K": [-0.15, -0.09, -0.03, 0.07], "600 K": [-0.34, -0.22, -0.1, 0.05], "900 K": [-0.55, -0.37, -0.19, 0.01]}, "conductivity_mass_in_electron_masses": {"300 K": [2.2, 2.2, 2.2, 2.5], "600 K": [2.6, 2.6, 2.6, 2.9], "900 K": [3.0, 3.0, 3.1, 3.4]}, "seebeck_mass_in_electron_masses": {"300 K": [4.0, 4.0, 3.9, 3.2], "600 K": [3.2, 3.2, 3.1, 2.8], "900 K": [2.6, 2.6, 2.6, 2.3]}, "highest_power_factor_over_relaxation_time_1e10_W_per_m_K2_s": {"300 K": 13, "600 K": 21, "900 K": 23}, "doping_at_that_power_factor_per_cm3": {"300 K": 4e+20, "600 K": 6e+20, "900 K": 7e+20}, "seebeck_coefficient_at_that_power_factor_microvolt_per_K": {"300 K": 169, "600 K": 182, "900 K": 189}, "gap_of_these_bands_eV": 4.37}, "ground_state": {"method": "r²SCAN", "program": "dft", "energy_above_hull_meV_per_atom": 0, "magnetic_order": "none"}, "notes_on_the_results": {"notes": ["The bands have a gap of 4.37 eV, against a gap of 4.37 eV without spin–orbit coupling.", "Within 0.3 eV of their top, the valence bands have maxima at a point near k = (0.33, 0.33, 0.5) (2 valleys). Here k is in the reciprocal axes of the conventional cell. Valleys with a barrier of under 15 meV between them count as one. Where two bands cross, the interpolation can make the crossing look like a valley.", "The sums count the calculated bands' states within 1.2 eV of the band edges, with BoltzTraP2's limit on the Fermi function's argument (fd._FD_XMAX) set to 60. For the second set, our script finds the mean squared velocity at each energy in bins of 0.005 meV, on up to eight randomly shifted k-meshes.", "BoltzTraP2 interpolated the bands from 572 k-points that symmetry leaves distinct, and misses further points near the edges by about 1 meV. The crystal's lattice planes lie up to 9.1 Å apart, so each k-point near a band edge was put on a line of 16 across the zone, at right angles to those planes. As a check, the sums were repeated with lines of half as many, and with a Fourier series that is smoother from one line to the next, each time with other random shifts. That changes the given tables of Seebeck coefficients and conductivities by 1% or less, with a coefficient's size taken as at least 86 μV/K and at most 500.", "The values without an axis are for grains of all orientations side by side. It can conduct under 5% as well along c as it does at best, so the coefficient there is of little use."]}, "run_times": {"this_property": ["r²SCAN+SOC single point with band energies, 2 runs (9 atoms, 49 k-points): 12 s (bands at 32 k-points) and 23 s (bands at 111 k-points) on 16 vCPUs (AMD EPYC).", "r²SCAN+SOC single point with band energies (9 atoms, 49 k-points, bands at 12 k-points): 18 s on 4 vCPUs (AMD EPYC).", "r²SCAN+SOC single point with band energies, 2 runs (9 atoms, 49 k-points): 43 s (bands at 231 k-points) and 46 s (bands at 232 k-points) on 16 vCPUs (Intel Xeon).", "BoltzTraP2, band interpolation and Boltzmann transport, 3 runs (9 atoms, 16 bands): from 38 s to 43 s (both of those: 572 irreducible k-points) on 4 vCPUs (AMD EPYC), summing to 2.0 min.", "BoltzTraP2, band interpolation and search for valleys (9 atoms, 16 bands, 115 irreducible k-points): 2 s on 4 vCPUs (AMD EPYC).", "Together these used 42 vCPU-minutes."]}}